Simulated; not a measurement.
{"formula": "Mg14NiCoO16", "space_group": "Pmmm", "property": "band gap and magnetic moments under pressure", "method": {"name": "r²SCAN+U (U = 2.4 eV on Ni and 2.3 eV on Co), from cells of slightly less and more volume with the shape and atoms relaxed, at 0 K", "program": "dft", "known_error": "In our tests of r²SCAN on nine mostly stiff crystals without moments, the gap's dE/d ln V was on average 1.0 eV from the measured one and its dE/dP 7 meV per GPa, though a soft crystal's error per GPa can be many times that, and those tests say nothing of a magnet's slopes."}, "notes": ["The remaining notes are on the crystal's structure and ground state.", "In our tests on oxides, the gap in r²SCAN with a U missed measured ones by 0.5 eV on average, and was about as often too wide as too narrow.", "r²SCAN+U can choose the wrong magnetic order, or give one to a crystal that really has none."], "structure": {"cell": {"a": 4.206, "b": 8.414, "c": 8.41}, "sites": [["Mg", "1a", 0, 0, 0], ["Mg", "1e", 0, 0.5, 0], ["Mg", "2o", 0.5, 0.2499, 0], ["Mg", "2p", 0.5, 0.249, 0.5], ["Mg", "2s", 0.5, 0, 0.2513], ["Mg", "2t", 0.5, 0.5, 0.2504], ["Mg", "4u", 0, 0.2495, 0.2509], ["Ni", "1c", 0, 0, 0.5], ["Co", "1g", 0, 0.5, 0.5], ["O", "1b", 0.5, 0, 0], ["O", "1d", 0.5, 0, 0.5], ["O", "1f", 0.5, 0.5, 0], ["O", "1h", 0.5, 0.5, 0.5], ["O", "2m", 0, 0.2496, 0], ["O", "2n", 0, 0.2481, 0.5], ["O", "2q", 0, 0, 0.249], ["O", "2r", 0, 0.5, 0.2474], ["O", "4v", 0.5, 0.25, 0.2508]], "relaxed_in": "r²SCAN+U (U = 2.4 eV on Ni and 2.3 eV on Co)", "starting_structure": "a calculated one from the Materials Project"}, "values": {"gap_slope_with_pressure_meV_per_GPa": -5.8, "gap_slope_with_log_volume_eV": 1.0, "least_direct_gap_slope_with_log_volume_eV": null, "log_moment_slope_with_log_volume": 0.06, "hydrostatic_bulk_modulus_GPa": 171}, "ground_state": {"method": "r²SCAN+U", "program": "dft", "energy_above_hull_meV_per_atom": 0, "band_gap_eV": 3.5, "magnetic_order": "antiferromagnetic"}, "notes_on_the_results": {"notes": ["With 2% less and more volume (steps of 0.02 in ln V), and the shape and atoms relaxed, in the same magnetic order, the pressure changes by +3.56 and −3.28 GPa, which is a bulk modulus of 171 GPa. Each 1% of volume changes a by 0.33%, b by 0.33% and c by 0.33%.", "The r²SCAN+U gap changes by −21 meV when squeezed and by +19 meV when stretched, so dE/d ln V is 1.00 eV and dE/dP is −5.8 meV per GPa.", "The least direct gap is given no slope, since the cell folds the bands of a smaller one.", "The integral of the spin density's size, which is 0.15 μB per atom, changes by −0.13% when squeezed and by +0.12% when stretched, so d ln m/d ln V is 0.06."]}, "run_times": {"this_property": ["r²SCAN+U relaxation in a fixed cell, 9 runs (64 atoms, 90 k-points, spin-polarised): from 2.5 min (2 steps) to 4.4 min (3 steps) on 16 vCPUs (AMD EPYC), summing to 29 min.", "r²SCAN+U single point with band energies, 3 runs (64 atoms, 90 k-points, bands at 63 k-points, spin-polarised): 2.1 to 2.9 min each on 16 vCPUs (AMD EPYC), summing to 7.3 min.", "Together these used 9.8 vCPU-hours."]}}